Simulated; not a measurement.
{"material": "amorphous SiO₂/largely crystalline HfO₂ with an oxide layer of Gd, at 3.6×10¹⁴ cations/cm²", "family": "thinner and thicker dipole layers between amorphous silica and largely crystalline hafnia", "design": {"dopant": "Gd", "codopant": null, "share": 50, "cations": 4}, "added_cations_1e14_per_cm2": {"Gd": 3.63}, "method": "Learned potentials made this structure. NEP89 quenched the two films, and PET-MAD relaxed them, and then, with every mass set to 25 u, melted the middle of the stack at 5000 K, held it at 3200 K for 4.5 ps, cooled it to 1400 K in 9 ps and then to 100 K, and relaxed it. r²SCAN in VASP at 420 eV (PAW, Γ point, dipole correction) then relaxed it for up to 12 steps, towards 0.12 eV/Å. Atoms tagged 0 stayed where the potentials put them, and those tagged 2 moved as one body. A threshold shift is the vacuum step of a blank, which is the same stack with a layer of HfO₂, less this stack's. The learned potential is poor for open 4f shells, so it melted Y in place of Gd, and only the DFT relaxation tells the two apart. There Gd is trivalent, with its 4f electrons held in the core, so their levels are left out of the gap. Our DFT code has no PAW file of Eu, Gd or Yb with 4f in the core, so VASP calculated these cells. The undoped ones are our DFT code's. The blank's layer has as many cations as this one. What HSE06 adds to the blank is taken from a blank with eight. No cell was tested for whether bonds still join the silica to the hafnia.", "check_against_measurements": "At this dose the method failed its check. With La, Al and Y, mean shifts from the blank were 0.165 V off, where predicting no shift gives 0.166, though the three came out in the measured order. From the stack with no layer, which wasn't the check's zero, they were 0.05 V off. The measured values were interpolated or scaled from other doses, and the other elements and quantities are unchecked at this one. Measured with Gd alone, in other stacks: about −0.35 V from a cap of unknown dose, though +0.11 V without the gate's silicon overlayer (Caraveo-Frescas et al., Applied Physics Letters, 2012).", "limits": "There is no silicon channel, gate metal or fixed charge, and the layer was put at the interface by hand. The potentials have no explicit long-range electrostatics. PET-MAD's energies favour large dipoles more than r²SCAN's do, so it probably exaggerates differences between layers. The slab's free faces can set its gap. The melt's height is fixed by an assumed volume for each oxide, which the added thickness mostly repeats.", "note": "This is one small glass. Its step scatters from glass to glass by 0.6 to 1.2 V, depending on the layer, so only the mean of many is a prediction. A state's shares are of its weight inside VASP's PAW spheres, and another division would give other shares.", "zero_of_the_shifts": "The blank only adds HfO₂ to HfO₂, which should shift nothing, yet its vacuum step lies 0.21 ± 0.05 V from that of the stack with no layer, for an unknown cause. So the zero of these shifts is unsure by about that much, and those from the blank were mostly more negative than the measured ones.", "threshold_shift_of_all_cells_V": {"mean": -0.266, "standard_error": 0.08, "cells": 127, "mean_from_the_stack_with_no_layer": -0.051}, "r2SCAN": {"vacuum_step_hafnia_less_silica_eV": 0.983, "slab_gap_eV": 3.285, "highest_filled_state_shares": {"O": 0.93, "Si": 0.0, "Hf": 0.07, "Gd": 0.0}, "lowest_empty_state_shares": {"O": 0.51, "Si": 0.48, "Hf": 0.0, "Gd": 0.0}, "threshold_shift_V": -2.206, "largest_force_left_eV_per_angstrom": 0.152, "dopants": {"Gd": {"effective_coordination_number": 5.03, "oxygen_bond_angstrom": 2.268, "share_of_its_oxygens_on_Si": 0.67, "share_of_its_oxygens_on_Hf": 0.61}}, "Si_O_Si_bridges": 43, "oxygens_on_one_Si": 10, "O_O_bonds": 0}, "structure_from_the_learned_potentials": {"cell_angstrom": [10.5, 10.5, 28.0], "elements": "O O Si O Si O Si O O O O Si O Si O O Si O O O O O O Si O O O O Si O O O Si Si Si O O Si O O Si O Si O O Si Si O O Si O Si Si O Si Si O O O O O O O O O O O Si O O Si Si Hf O O Hf O Hf Hf O O O O O O Hf O Hf O O O O O Hf Hf O Hf Hf O O Hf Hf O O Hf Hf Hf O O Hf O Hf O O O O O O Hf Hf O O O Hf O Hf O O O O O O O O O O O O Hf O O O Hf Hf O O Gd Gd Gd O O O O Gd", "tags": "1110001100010010101011111100111101111010010011000101000010111001101101012222221122122222112122221221112112112121112222121212112111211111211211211111111111", "positions_angstrom": [[7.277, 2.869, 10.638], [3.407, 5.757, 9.778], [0.3, 5.468, 11.926], [10.055, 2.446, 9.048], [4.059, 4.326, 6.098], [10.076, 6.903, 7.89], [2.825, 6.858, 10.881], [7.749, 0.726, 12.305], [9.13, 8.247, 6.011], [6.52, 6.773, 7.853], [8.006, 0.011, 5.943], [4.531, 9.332, 10.81], [5.602, 4.932, 6.032], [1.937, 6.441, 5.79], [1.442, 7.143, 9.731], [5.473, 0.71, 6.681], [5.752, 5.838, 11.812], [7.048, 4.171, 8.085], [7.02, 6.883, 11.927], [9.766, 10.467, 7.796], [9.193, 0.325, 10.243], [5.547, 8.382, 9.918], [4.2, 0.324, 10.19], [3.658, 1.689, 9.475], [4.923, 2.766, 9.379], [9.629, 6.372, 11.274], [3.003, 5.303, 5.252], [2.064, 6.485, 7.416], [9.079, 10.397, 11.791], [5.65, 2.153, 12.747], [1.229, 4.362, 8.723], [4.284, 6.605, 11.932], [3.913, 1.186, 6.525], [8.403, 7.41, 11.286], [6.297, 3.694, 9.572], [4.994, 9.453, 12.358], [1.778, 6.191, 11.968], [9.46, 9.825, 6.306], [5.932, 5.068, 10.365], [7.665, 1.368, 8.138], [1.809, 9.397, 6.048], [8.137, 7.718, 9.713], [6.841, 5.403, 7.03], [6.835, 9.361, 8.057], [8.807, 8.819, 11.988], [0.831, 3.183, 9.802], [6.793, 7.977, 8.912], [0.389, 10.054, 5.522], [3.007, 0.001, 5.815], [0.03, 4.332, 14.716], [3.948, 2.685, 5.806], [2.557, 5.21, 8.572], [1.074, 7.456, 8.251], [0.328, 6.162, 5.485], [9.141, 1.09, 8.812], [9.542, 6.713, 6.363], [10.313, 5.295, 13.442], [3.537, 4.511, 7.579], [0.553, 0.122, 15.161], [4.515, 9.466, 15.16], [0.4, 4.018, 11.13], [3.166, 1.264, 7.97], [1.465, 8.93, 7.61], [1.705, 8.97, 13.402], [3.127, 8.482, 10.868], [2.218, 7.992, 5.286], [10.313, 0.358, 12.751], [7.157, 2.311, 12.193], [8.254, 5.712, 6.25], [2.235, 2.336, 10.062], [6.946, 0.243, 7.187], [1.232, 10.474, 13.682], [9.795, 8.757, 22.31], [2.791, 2.26, 20.742], [8.04, 4.664, 22.737], [8.044, 0.85, 21.222], [9.789, 2.262, 20.739], [4.542, 0.85, 21.225], [4.664, 5.336, 17.036], [8.354, 3.8, 18.394], [2.792, 7.508, 20.725], [1.043, 9.902, 22.742], [1.38, 4.756, 15.516], [8.046, 9.906, 22.743], [9.793, 4.98, 20.922], [6.294, 8.758, 22.314], [6.292, 10.234, 20.933], [1.045, 6.095, 21.205], [4.152, 4.506, 15.177], [7.591, 0.45, 15.433], [4.54, 9.905, 22.748], [2.609, 9.253, 17.03], [9.798, 7.508, 20.722], [2.794, 3.513, 22.323], [6.292, 3.516, 22.318], [8.041, 2.22, 22.694], [2.688, 2.313, 18.628], [9.791, 3.514, 22.321], [9.794, 10.234, 20.927], [6.354, 6.62, 17.027], [4.32, 10.298, 17.151], [8.09, 5.242, 17.18], [4.544, 2.218, 22.698], [6.22, 9.599, 17.298], [6.257, 7.863, 18.632], [1.043, 0.849, 21.221], [9.646, 2.42, 18.691], [1.166, 6.372, 19.119], [1.043, 7.459, 22.681], [9.751, 7.735, 18.615], [1.043, 4.658, 22.739], [1.332, 5.239, 17.453], [4.877, 1.869, 15.243], [4.263, 1.088, 18.816], [6.293, 4.981, 20.917], [8.046, 7.466, 22.676], [6.288, 2.26, 20.738], [2.795, 4.978, 20.925], [2.752, 7.829, 18.616], [8.044, 6.098, 21.203], [3.312, 4.024, 17.794], [4.544, 4.662, 22.739], [8.042, 6.364, 19.004], [2.793, 8.756, 22.313], [1.014, 1.049, 19.025], [8.075, 10.363, 17.401], [1.039, 2.215, 22.695], [4.613, 6.314, 19.006], [8.039, 8.842, 18.86], [4.436, 8.899, 18.74], [6.295, 7.511, 20.724], [9.688, 9.171, 17.047], [0.855, 3.542, 18.36], [2.494, 1.347, 16.822], [8.184, 1.007, 19.057], [0.509, 2.865, 14.232], [4.546, 7.465, 22.676], [9.72, 1.33, 16.986], [5.83, 3.561, 14.556], [2.793, 10.233, 20.929], [9.971, 6.246, 17.179], [9.219, 4.185, 15.658], [4.543, 6.097, 21.204], [0.889, 10.339, 17.242], [6.445, 4.219, 16.358], [7.892, 2.984, 13.478], [3.61, 8.233, 13.664], [2.682, 2.614, 15.004], [9.293, 1.628, 14.781], [2.422, 1.036, 13.526], [2.928, 6.539, 16.998], [0.965, 8.866, 18.797], [5.875, 4.891, 13.072], [5.836, 0.275, 14.051]]}, "structure_after_r2SCAN": {"cell_angstrom": [10.5, 10.5, 28.0], "elements": "O O Si O Si O Si O O O O Si O Si O O Si O O O O O O Si O O O O Si O O O Si Si Si O O Si O O Si O Si O O Si Si O O Si O Si Si O Si Si O O O O O O O O O O O Si O O Si Si Hf O O Hf O Hf Hf O O O O O O Hf O Hf O O O O O Hf Hf O Hf Hf O O Hf Hf O O Hf Hf Hf O O Hf O Hf O O O O O O Hf Hf O O O Hf O Hf O O O O O O O O O O O O Hf O O O Hf Hf O O Gd Gd Gd O O O O Gd", "tags": "1110001100010010101011111100111101111010010011000101000010111001101101012222221122122222112122221221112112112121112222121212112111211111211211211111111111", "positions_angstrom": [[7.267, 2.864, 10.601], [3.346, 5.692, 9.793], [0.273, 5.471, 11.902], [10.055, 2.446, 9.048], [4.059, 4.326, 6.098], [10.076, 6.903, 7.89], [2.78, 6.84, 10.858], [7.722, 0.703, 12.249], [9.13, 8.247, 6.011], [6.52, 6.773, 7.853], [8.006, 0.011, 5.943], [4.478, 9.282, 10.786], [5.602, 4.932, 6.032], [1.937, 6.441, 5.79], [1.385, 7.07, 9.723], [5.473, 0.71, 6.681], [5.708, 5.831, 11.755], [7.048, 4.171, 8.085], [6.993, 6.85, 11.881], [9.766, 10.467, 7.796], [9.162, 0.281, 10.202], [5.549, 8.374, 9.906], [4.204, 0.302, 10.182], [3.663, 1.673, 9.483], [4.924, 2.745, 9.349], [9.614, 6.365, 11.222], [3.003, 5.303, 5.252], [2.064, 6.485, 7.416], [9.04, 10.357, 11.746], [5.53, 2.088, 12.575], [1.205, 4.316, 8.645], [4.244, 6.606, 11.873], [3.913, 1.186, 6.525], [8.381, 7.385, 11.264], [6.282, 3.688, 9.55], [4.863, 9.311, 12.349], [1.748, 6.196, 11.983], [9.46, 9.825, 6.306], [5.893, 5.072, 10.303], [7.665, 1.368, 8.138], [1.809, 9.397, 6.048], [8.142, 7.716, 9.692], [6.841, 5.403, 7.03], [6.835, 9.361, 8.057], [8.752, 8.791, 11.975], [0.837, 3.182, 9.78], [6.793, 7.977, 8.912], [0.389, 10.054, 5.522], [3.007, 0.001, 5.815], [-0.093, 4.196, 14.578], [3.948, 2.685, 5.806], [2.524, 5.183, 8.558], [1.074, 7.456, 8.251], [0.328, 6.162, 5.485], [9.141, 1.09, 8.812], [9.542, 6.713, 6.363], [10.212, 5.265, 13.386], [3.537, 4.511, 7.579], [0.506, 0.014, 15.046], [4.407, 9.377, 15.131], [0.42, 4.044, 11.085], [3.166, 1.264, 7.97], [1.465, 8.93, 7.61], [1.667, 8.869, 13.294], [3.088, 8.442, 10.663], [2.218, 7.992, 5.286], [10.308, 0.29, 12.644], [7.062, 2.26, 12.128], [8.254, 5.712, 6.25], [2.243, 2.345, 10.043], [6.946, 0.243, 7.187], [1.202, 10.381, 13.577], [9.642, 8.558, 22.141], [2.639, 2.06, 20.572], [7.888, 4.464, 22.568], [7.891, 0.65, 21.053], [9.637, 2.062, 20.57], [4.39, 0.65, 21.056], [4.522, 5.189, 16.925], [8.239, 3.61, 18.224], [2.639, 7.308, 20.556], [0.89, 9.702, 22.573], [1.253, 4.575, 15.404], [7.894, 9.706, 22.574], [9.641, 4.781, 20.753], [6.141, 8.559, 22.145], [6.139, 10.035, 20.764], [0.892, 5.896, 21.036], [4.047, 4.476, 15.022], [7.484, 0.246, 15.314], [4.387, 9.706, 22.579], [2.463, 9.048, 16.9], [9.646, 7.308, 20.553], [2.641, 3.314, 22.154], [6.14, 3.317, 22.149], [7.888, 2.02, 22.525], [2.535, 2.14, 18.491], [9.639, 3.314, 22.152], [9.642, 10.035, 20.758], [6.188, 6.493, 16.858], [4.165, 10.108, 17.124], [7.954, 5.066, 17.052], [4.392, 2.018, 22.529], [6.078, 9.462, 17.235], [6.123, 7.694, 18.492], [0.89, 0.649, 21.052], [9.511, 2.227, 18.55], [1.024, 6.188, 18.956], [0.89, 7.26, 22.512], [9.616, 7.548, 18.454], [0.891, 4.458, 22.57], [1.196, 5.048, 17.327], [4.769, 1.838, 15.105], [4.114, 0.914, 18.72], [6.14, 4.782, 20.748], [7.893, 7.266, 22.507], [6.136, 2.061, 20.569], [2.642, 4.778, 20.756], [2.584, 7.642, 18.478], [7.891, 5.899, 21.034], [3.167, 3.816, 17.581], [4.392, 4.463, 22.57], [7.879, 6.177, 18.829], [2.64, 8.557, 22.144], [0.877, 0.864, 18.874], [7.953, 10.165, 17.269], [0.886, 2.015, 22.526], [4.467, 6.106, 18.845], [7.915, 8.641, 18.693], [4.279, 8.686, 18.621], [6.142, 7.311, 20.555], [9.574, 8.98, 16.89], [0.726, 3.342, 18.202], [2.404, 1.136, 16.72], [8.053, 0.822, 18.897], [0.384, 2.768, 13.993], [4.394, 7.265, 22.507], [9.601, 1.127, 16.864], [5.705, 3.501, 14.444], [2.64, 10.033, 20.76], [9.837, 6.045, 17.043], [9.11, 3.99, 15.53], [4.391, 5.897, 21.035], [0.759, 10.15, 17.118], [6.304, 4.077, 16.251], [7.724, 2.924, 13.451], [3.494, 8.015, 13.786], [2.57, 2.519, 14.937], [9.185, 1.506, 14.695], [2.396, 0.934, 13.417], [2.778, 6.362, 16.854], [0.815, 8.683, 18.659], [5.82, 4.861, 12.987], [5.7, 0.192, 13.97]]}, "run_times": ["melt and quench of 2 cells with the learned potential PET-MAD, 64 runs (154 atoms): 1,945 to 4,539 s each on 4 vCPUs (AMD EPYC, Intel Xeon).", "r²SCAN relaxation in VASP, 128 runs (154 atoms): 628 to 22,147 s each on 16 vCPUs (AMD EPYC, Intel Xeon).", "HSE06 single point in VASP, 4 runs (154 atoms): 990 to 1,889 s each on 16 vCPUs (AMD EPYC)."]}